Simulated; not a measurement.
{"formula": "Zr2NiGa8", "space_group": "P4/mmm", "property": "relaxed structure and formation energy", "method": {"name": "r²SCAN", "program": "dft", "known_error": "On alloys and other crystals with few anions or none in our tests, it missed measured formation enthalpies by 0.05 eV per atom and volumes by 1.5% on average. Its competing phases and elements may have used any of our builds. Put on one zero, their energies agreed within 0.13 meV per atom in nine of ten, but about one magnetic run in fifty ended in another state."}, "notes": ["A learned potential took the relaxation's first steps, and DFT finished it. No distortion of lower symmetry was looked for, except any that an order of spins or orbitals brings, so the crystal may be unstable against one.", "The hull is built from a list of measured and predicted phases of these elements, in the same method. Most of those were relaxed by a learned potential and then loosely by DFT, which in a few left the potential's cell as it was.", "In our tests the cohesive energies of 22 transition metals missed by 0.4 eV per atom on average, and a compound carries its elements' errors in proportion.", "The states at the Fermi level are averaged over about 0.1 eV.", "A label such as Ga1 counts that element's sites, in the structure's order.", "The formation energy is relative to ω-Zr (lower in r²SCAN than its usual form), ferromagnetic fcc Ni and α-Ga.", "Our list of phases has no other structure of this formula, so none was compared."], "structure": {"cell": {"a": 4.113, "c": 10.683}, "sites": [["Zr", "2g", 0, 0, 0.315], ["Ni", "1a", 0, 0, 0], ["Ga", "2e", 0, 0.5, 0.5], ["Ga", "2h", 0.5, 0.5, 0.3045], ["Ga", "4i", 0, 0.5, 0.1218]], "relaxed_in": "r²SCAN", "before_relaxation": {"source": "a calculated one from the Alexandria database", "space_group": "P4/mmm", "cell": {"a": 4.187, "c": 10.657}, "sites": [["Zr", "2g", 0, 0, 0.312], ["Ni", "1a", 0, 0, 0], ["Ga", "2e", 0, 0.5, 0.5], ["Ga", "2h", 0.5, 0.5, 0.3071], ["Ga", "4i", 0, 0.5, 0.1235]]}}, "values": {"formation_energy_eV_per_atom": -0.451, "energy_above_hull_meV_per_atom": 34, "cohesive_energy_eV_per_atom": 3.97, "band_gap_eV": 0.0, "states_at_fermi_level_per_eV_per_atom": 0.3, "unenhanced_sommerfeld_coefficient_mJ_per_K2_per_mol_of_atoms": 0.71, "density_g_per_cm3": 7.34, "volume_Å3_per_atom": 16.43, "magnetic_order": "none", "dimensions_of_bonding": 3, "is_polar": false, "nearest_neighbours_Å": {"Ni–Ga": 2.43, "Ga–Ga": 2.6, "Zr–Ga": 2.85}, "neighbours": {"Zr": "12 Ga (4 at 2.85 and 8 at 2.91 Å) [cuboctahedron]", "Ni": "8 Ga at 2.43 Å [cube]", "Ga1": "4 Zr at 2.85 Å and 8 Ga (4 at 2.91 and 4 at 2.93 Å) [cuboctahedron]", "Ga2": "8 Ga (4 at 2.84 and 4 at 2.93 Å) and 4 Zr at 2.91 Å [cuboctahedron]", "Ga3": "2 Ni at 2.43 Å, 7 Ga (1 at 2.60, 2 at 2.84 and 4 at 2.91 Å) and 2 Zr at 2.91 Å"}, "shortest_distances_of_other_pairs_Å": {"Zr–Ni": 3.36, "Zr–Zr": 3.95}, "lowest_mixture_of_other_formulas": [{"formula": "ZrGa3", "space_group": "I4/mmm", "share_of_atoms": 0.545, "formation_energy_eV_per_atom": -0.521, "structure_is_from": "the Materials Project"}, {"formula": "ZrNi2Ga7", "space_group": "I4/mmm", "share_of_atoms": 0.455, "formation_energy_eV_per_atom": -0.443, "structure_is_from": "our own calculations"}], "energy_above_that_mixture_meV_per_atom": 34}, "notes_on_the_results": {"notes": ["The relaxed crystal is itself among the listed phases, one from Alexandria.", "No lower state came from starting with parallel or opposed spins."]}, "run_times": {"relaxation_and_ground_state": ["The learned potential PET-OMat, first guess at the structure, which DFT may not use (11 atoms): 6 s on 4 vCPUs (AMD EPYC).", "r²SCAN single point, 7 runs (11 atoms): from 7 s (196 k-points, light settings) to 21 s (486 k-points) on 4 vCPUs (AMD EPYC), summing to 94 s.", "r²SCAN single point, 3 runs (22 atoms, spin-polarised, light settings): from 12 s (98 k-points) to 17 s (128 k-points) on 16 vCPUs (AMD EPYC), summing to 43 s.", "r²SCAN relaxation (11 atoms, 196 k-points, 5 steps): 10 s on 16 vCPUs (AMD EPYC).", "r²SCAN single point with band energies (11 atoms, 256 k-points, bands at 126 k-points): 10 s on 16 vCPUs (AMD EPYC).", "Together these used 23 vCPU-minutes."]}}